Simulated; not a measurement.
{"formula": "KRhHF6", "space_group": "P1", "property": "Bader charges", "method": {"name": "r²SCAN, with Bader's analysis of the density", "program": "our DFT code", "known_error": "In our tests on over 100 crystals, our DFT code's and VASP's mean charges of an element differed by 0.01 e in the median, and by about 0.3 e at most, in perchlorates, where our DFT code's match a calculation with all the electrons."}, "notes": ["Sites are numbered by element in the order of the structure's list, and are given only where an element's atoms differ by 0.05 e or more.", "A Bader charge is not an oxidation state: in a salt it's usually smaller, and in an alloy it also counts how the atoms share the space.", "Our own script averages the atoms' charges, and gives any maximum of the density on a bond between two like atoms of a non-metal or metalloid to those atoms.", "The remaining notes are on the crystal's structure and ground state.", "r²SCAN can choose the wrong magnetic order, or give one to a crystal that really has none."], "caution": "The crystal's structure or ground state is in some doubt; see the notes after the results.", "structure": {"cell": {"a": 4.731, "b": 5.086, "c": 5.281, "alpha": 78.22, "beta": 81.67, "gamma": 96.01}, "sites": [["K", "1a", 0, 0, 0], ["Rh", "1a", 0.5043, 0.542, 0.5454], ["H", "1a", 0.014, 0.3671, 0.3908], ["F", "1a", 0.197, 0.6168, 0.7793], ["F", "1a", 0.2165, 0.2659, 0.4701], ["F", "1a", 0.4219, 0.7782, 0.248], ["F", "1a", 0.5737, 0.2777, 0.8267], ["F", "1a", 0.756, 0.8236, 0.5984], ["F", "1a", 0.8404, 0.446, 0.3019]], "relaxed_in": "r²SCAN", "starting_structure": "a calculated one from the Alexandria database"}, "values": {"mean_charges_e": {"K": 0.93, "Rh": 2.0, "H": 0.74, "F": -0.61}, "charges_of_unlike_sites_e": {"F1": -0.59, "F2": -0.67, "F3": -0.59, "F4": -0.58, "F5": -0.55, "F6": -0.7}, "mean_basin_volumes_Å3": {"K": 19.2, "Rh": 10.7, "H": 0.8, "F": 15.2}}, "ground_state": {"method": "r²SCAN", "program": "our DFT code", "energy_above_hull_meV_per_atom": 29, "magnetic_order": "ferromagnetic", "kind_of_order_is_decided_in_this_method": false}, "notes_on_the_results": {"notes": ["The remaining notes are on the crystal's structure and ground state.", "The crystal's relaxation moved far from the starting structure.", "The magnetic order is undecided, since the lowest states are too close to rank with confidence.", "Without a U, the gap in r²SCAN of a compound with moments on an open d shell can be several times too narrow.", "The ground state leaves out spin–orbit coupling, which is strong on Rh, and can change or remove the moments, and with them the order and any gap."]}, "run_times": {"this_property": ["Our DFT code, r²SCAN single point with Bader charges (9 atoms, 336 k-points, spin-polarised): 72 s on 16 vCPUs (Intel Xeon)."]}}